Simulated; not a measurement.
{"formula": "Sr2Pd3Ga4Si", "space_group": "P-4m2", "property": "Bader charges", "method": {"name": "r²SCAN, with Bader's analysis of the density", "program": "our DFT code", "known_error": "In our tests on over 100 crystals, our DFT code's and VASP's mean charges of an element differed by 0.01 e in the median, and by about 0.3 e at most, in perchlorates, where our DFT code's match a calculation with all the electrons."}, "notes": ["Sites are numbered by element in the order of the structure's list, and are given only where an element's atoms differ by 0.05 e or more.", "A Bader charge is not an oxidation state: in a salt it's usually smaller, and in an alloy it also counts how the atoms share the space.", "Our own script averages the atoms' charges, and gives any maximum of the density on a bond between two like atoms of a non-metal or metalloid to those atoms.", "Electrons between the atoms, as in an electride, count as an atom's unless the density has a maximum there."], "structure": {"cell": {"a": 4.304, "c": 10.695}, "sites": [["Sr", "2g", 0, 0.5, 0.2493], ["Pd", "1a", 0, 0, 0], ["Pd", "2g", 0, 0.5, 0.6279], ["Ga", "1c", 0.5, 0.5, 0.5], ["Ga", "1d", 0, 0, 0.5], ["Ga", "2g", 0, 0.5, 0.8672], ["Si", "1b", 0.5, 0.5, 0]], "relaxed_in": "r²SCAN", "starting_structure": "a calculated one from the Alexandria database"}, "values": {"mean_charges_e": {"Sr": 1.4, "Pd": -0.95, "Ga": 0.13, "Si": -0.44}, "charges_of_unlike_sites_e": {"Pd1": -0.74, "Pd2": -1.05, "Ga1": 0.24, "Ga2": 0.23, "Ga3": 0.02}, "mean_basin_volumes_Å3": {"Sr": 18.3, "Pd": 23.4, "Ga": 17.5, "Si": 21.3}}, "ground_state": {"method": "r²SCAN", "program": "our DFT code", "energy_above_hull_meV_per_atom": 69, "magnetic_order": "none"}, "run_times": {"this_property": ["Our DFT code, r²SCAN single point with Bader charges (10 atoms, 432 k-points): 36 s on 4 vCPUs (Intel Xeon)."]}}